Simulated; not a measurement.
{"formula": "MgHf2Pd3", "space_group": "P-3m1", "property": "optical response and colour of a metal", "method": {"name": "r²SCAN", "program": "dft", "known_error": "In our tests on 21 metals, its reflectance near 633 nm missed the measured one by 4 percentage points in the median, but by 19 to 28 in copper, TiN and AuAl₂, and in an earlier test by 38 in VN."}, "notes": ["The spectrum is that of independent particles, without local fields or spin–orbit coupling. The free electrons' damping isn't calculated, but taken as 0.1 eV. The transitions between bands are smeared by 0.1 eV, and their lifetimes, which would smooth peaks and dips, are left out.", "A reflectance is a flat surface's at normal incidence, and the colour is that of its mirror reflection in daylight. They and ε are means over polarisations. The film is free-standing and has that mean ε, and the sunlight is AM1.5G. The sphere is far smaller than the wavelength, and a value for a range is a mean over photon energy. The dip is the lowest clear local minimum from 390 to 750 nm, and its place is only rough.", "The lowest plasmon is taken as the first energy at which ε₁ rises through zero with an ε₂ under 2, or under 5 if that zero is sharp. The strongest peak of energy loss can lie far higher. Over 8 eV ε₁ often grazes zero, so the plasmon can be many eV wide, and another zero could have counted. Its energy hasn't been tested against measurement."], "structure": {"cell": {"a": 4.629, "c": 11.347}, "sites": [["Mg", "2d", "1/3", "2/3", 0.1659], ["Hf", "1a", 0, 0, 0], ["Hf", "1b", 0, 0, 0.5], ["Hf", "2d", "1/3", "2/3", 0.6787], ["Pd", "2c", 0, 0, 0.2511], ["Pd", "2d", "1/3", "2/3", 0.4329], ["Pd", "2d", "1/3", "2/3", 0.9223]], "relaxed_in": "r²SCAN", "starting_structure": "a calculated one from the Alexandria database"}, "values": {"unscreened_plasma_energy_of_free_electrons_eV": 4.16, "least_unscreened_plasma_energy_over_polarisations_eV": 4.05, "polarisation_of_plasmon_and_onset": "none, as they are those of the mean ε", "lowest_plasmon_eV": 12.29, "interband_onset_eV": null, "reflectance_percent": {"450 nm": 32, "550 nm": 35, "633 nm": 52, "650 nm": 55}, "permittivity_at_633_nm": {"ε1": -3.8, "ε2": 6.8}, "dip_in_reflectance": {"wavelength_nm": 430, "reflectance_percent": 31}, "interband_ε2": {"0.5 eV": 119, "0.75 eV": 46, "1 eV": 23, "1.25 eV": 13, "1.5 eV": 8.6, "2 eV": 6.5, "3 eV": 7.5, "5 eV": 10}, "plasmonic_quality_−ε1/ε2_at_633_nm": 0.57, "colour_CIELAB": {"L*": 68, "a*": 9, "b*": 9, "C*": 13}, "sunlight_absorbed_by_an_opaque_piece_percent": 38, "daylight_through_a_10_nm_film_percent": 51, "width_of_hyperbolic_range_eV": 0.0, "absorption_of_a_small_sphere_in_water_um2_per_um3": {"400 to 700 nm": 26, "700 to 1350 nm": 6.3}, "mean_interband_ε2_from_800_to_2500_nm": 33}, "ground_state": {"method": "r²SCAN", "program": "dft", "energy_above_hull_meV_per_atom": 27, "magnetic_order": "none"}, "notes_on_the_results": {"notes": ["The free electrons' plasma energy is 4.16 eV (4.2 across c and 4.0 along c). The mean ε₁ first rises through zero at 2.24 eV, but with an ε₂ of 6.7 that is too damped to count as a plasmon. The lowest zero that is sharp, or has little loss, is the plasmon at 12.29 eV.", "Up to 8 eV, the mean ε₂ of the transitions between bands has a local peak of 10 at 5.0 eV. It is already over 1 at 0.3 eV, the lowest energy that is looked at, so no onset is given. A clear window, in which it stays under 1 just above the plasmon, is looked for only where the plasmon lies under 5 eV.", "At 633 nm, depending on the polarisation, it reflects 50% across c and 54% along c, a contrast of 4 points.", "Between 0.5 and 5 eV, a small sphere of it in water absorbs with its most prominent peak at 2.08 eV, where its cross-section for each volume is 33 μm² per μm³ and ε is −2.4 + 6.6i for the polarisation that absorbs most. By 5 eV that cross-section has risen further, to 42. The sphere's plasmon needs ε₁ near −3.5 and a small ε₂.", "From 5.25 eV to 5.70 eV, ε₁ is negative for one polarisation and positive for another. But to count as hyperbolic it has to be larger in size than ε₂ in both, and no such range is 0.05 eV wide. Within that stretch it comes nearest at 5.56 eV, where ε is −1.3 + 9.0i across c and 0.43 + 9.3i along c."]}, "run_times": {"this_property": ["r²SCAN single point with independent-particle optics (12 atoms, 400 k-points, 231 bands, k·p interpolation between the k-points): 5.7 min on 4 vCPUs (Intel Xeon)."]}}